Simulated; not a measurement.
{"formula": "ZrO2", "space_group": "P2_1/c", "property": "point defect", "of": {"defect": "P on Zr's site"}, "method": {"name": "HSE06 supercell at one k-point, with the atoms relaxed from where r²SCAN left them after a search in PBEsol, and corrected for its size, with r²SCAN's changes of energy in a larger supercell of 144 atoms", "program": "VASP 6.6.1, with our DFT code for the band gap and the permittivities, and pydefect 0.10.1 for the correction", "known_error": "Twenty donors' levels were 0.13 eV from measured ones on average, but the eight deeper than 0.1 eV were 0.3 off and the worst 1.2; those tests had no larger supercell and no relaxation in the hybrid. This method failed a later check on impurities of many sorts, though it would have passed without the cases in Ge. It missed 11 of 52 measured levels, and we allowed at most a fifth. With each missed one put at a band edge, it was off by 17% of the gap on average, and a guess of mid-gap by 24%. That leaves out 54 more, which it hadn't settled or hadn't been run for. Of the 33 in hosts other than Ge it missed 2, and was off by 9%, against that guess's 24%."}, "notes": ["Charges from +1 to −1 were calculated, in a supercell of 72 atoms whose images lie 9.6 Å apart. There, at one mean-value k-point, away from Γ, VASP relaxed 23 defect structures with PBEsol, and then, with r²SCAN, the best at each charge that the defect held. A relaxation stops, often at its first step in the second functional, once it is predicted to gain under 4 meV more in the first or 8 meV in the second, and that gain is counted. One that runs out of steps may have up to 50 meV left. The size correction (after Kumagai and Oba) uses a static permittivity of 17 to 23 by axis.", "Only the nearest neighbours are listed, so longer bonds may be left out.", "The remaining notes are on the crystal's structure and ground state.", "The gap in r²SCAN is typically 20 to 30% too narrow, by our tests."], "caution": "Some of these results are doubtful; see the notes after them.", "values": {"host_band_gap_eV": 5.26, "stable_charges": [1, -1], "transition_levels": [{"charges": "+1/-1", "above_valence_band_eV": 3.28, "below_conduction_band_eV": 1.98}]}, "structure": {"cell": {"a": 5.154, "b": 5.225, "c": 5.332, "beta": 99.41}, "sites": [["Zr", "4e", 0.2239, 0.0422, 0.2903], ["O", "4e", 0.0503, 0.7427, 0.5222], ["O", "4e", 0.4313, 0.1674, 0.6551]], "relaxed_in": "r²SCAN", "starting_structure": "a measured one from the Crystallography Open Database"}, "ground_state": {"method": "r²SCAN", "program": "our DFT code", "energy_above_hull_meV_per_atom": 0, "magnetic_order": "none"}, "notes_on_the_results": {"notes": ["VASP then relaxed the perfect cell and three of the defect's structures in HSE06, on the same lattice. The perfect cell's atoms moved by up to 0.01 Å, which gained 0.03 eV, and the defect's structures were given the same moves beforehand. The valence-band top is the perfect cell's highest level, moved by r²SCAN's step from its k-point to the true top. The gap of 5.26 eV is HSE06's by our DFT code on r²SCAN's structure, plus the 0.05 eV by which relaxing widened it at the cell's k-point.", "With r²SCAN, VASP also relaxed the states that are stable or nearly so in a larger supercell, of 144 atoms whose images lie 12.5 Å apart, and corrected them likewise. That changed their energies by +0.16 eV at +1, +0.04 eV at 0 and +0.06 eV at −1. HSE06 wasn't run in that cell, and its energies at those charges are given the same changes.", "As the Fermi level rises through the gap, the defect's charge goes from +1 to −1. (+1/−1) lies 3.28 eV above the valence-band top and 1.98 eV below the conduction-band bottom. It takes more than one electron at once (negative U), and there the charge 0 lies 0.57 eV higher.", "Counting from the valence-band top, the study from r²SCAN's energies, in HSE06's gap of 5.21 eV on r²SCAN's structure, has (+1/−1) at 3.21 eV.", "At a charge of +1, it has 4 O at 1.52 to 1.58 Å, where Zr had 7 O at 2.05 to 2.27 Å (of which 3 O are now 3.01 to 3.04 Å away), and lies 0.7 Å off the site, and one O atom has moved 1.0 Å towards the defect's site. At a charge of −1, it has 3 O at 1.63 to 1.67 Å, where Zr had 7 O at 2.05 to 2.27 Å (of which 4 O are now 2.78 to 2.87 Å away), and lies 0.6 Å off the site.", "The defect's own relaxation in HSE06 gained 0.04 eV at +1, 0.03 eV at 0 and 0.03 eV at −1.", "HSE06 often makes so wide a gap too narrow, by a few tenths of an eV or, in the widest, by over 2 eV, so levels may lie further from one edge or both than is given, and one just inside the true gap may be missed.", "The functionals r²SCAN, HSE06 and DD-RSH-CAM agree that this defect can turn positive (a donor level) or negative (an acceptor level), and that it is stable at a charge of +1 and −1. A level counts here however deep it is, and needn't dope the crystal. The one level that can be compared is (+1/−1): r²SCAN, HSE06 and DD-RSH-CAM put it 62%, 62% and 64% of the way up their gaps, and differ by 2% of the gap. These results aren't independent: each hybrid starts from r²SCAN's structures and spins and tries no other charge, and r²SCAN takes HSE06's band edges.", "Across a series of dopants on Zr's site in this crystal, r²SCAN, HSE06 and DD-RSH-CAM mostly agree on the trend of the levels that all three give as values. Among 13 dopants, 30 pairs of those levels have the same charges and lie at least 5% of the gap apart in some functional, and all three put 29 of these pairs in the same order. That leaves out any level that one of them doesn't settle, on which they may agree less. On whether a dopant can turn positive, negative, both or neither anywhere in the gap, they agree for 10 of the 10 whose stable charges all three give."]}, "run_times": {"this_property": ["Our DFT code, r²SCAN single point (12 atoms, 72 k-points): 8 s on 4 vCPUs (AMD EPYC).", "Our DFT code, HSE06 single point with band energies (12 atoms, 40 k-points, bands at 5 k-points): 29 s on 16 vCPUs (AMD EPYC).", "Our DFT code, r²SCAN single point with band energies (12 atoms, 126 k-points, bands at 4 k-points): 7 s on 4 vCPUs (AMD EPYC).", "Our DFT code, r²SCAN DFPT Γ-point phonons, permittivity and Born charges with their ground state (12 atoms, 72 k-points, further k-points of its own for the field's response): 28 s on 16 vCPUs (Intel Xeon).", "pydefect, finite-size charge corrections, 25 runs: 1 to 3 s each on 4 vCPUs (AMD EPYC), summing to 68 s.", "Its runs, timed or not, include those on the perfect crystal, and the semilocal search for the defect's structures."]}}